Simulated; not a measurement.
{"formula": "KNpS2", "space_group": "R-3m", "property": "effective masses", "method": {"name": "r²SCAN+rVV10 without spin–orbit coupling or phonons, as the bare bands' conductivity masses, averaged over each edge's carriers at 300 K", "program": "The DFT code and BoltzTraP2 26.3.1", "known_error": "We have no test on magnets or on f bands, whose masses depend strongly on the functional."}, "notes": ["A carrier's mass is the harmonic mean over directions.", "The distance to the next band is the least at one k-point, among the states within 0.1 eV of the edge.", "The masses are averaged over magnetic domains.", "A density-of-states mass is that of one band with both spins which would hold as many carriers.", "The moments are held in their order, which a real crystal may have lost at 300 K. Another order, even of nearly the same energy, can halve or double a heavy mass.", "In reality an actinide's 5f bands are much changed by spin–orbit coupling and by correlation, which are left out, so the figures for any edge that is made of them are only a rough guide.", "Coordinates of k are in the reciprocal axes of the conventional cell.", "The remaining notes are on the crystal's structure and ground state.", "A partly filled 5f shell has several states in r²SCAN, and a calculation can end in one that is up to 0.1 eV per atom above the lowest, with another gap and another ranking of the magnetic orders.", "The ground state's moments on neptunium are the spins alone, without the orbital moments that spin–orbit coupling brings. The real moments on neptunium, and their order, may be quite different, or they may vanish.", "r²SCAN puts the filled 5f levels of neptunium too high and the empty ones too low, so the real gap may be much wider than r²SCAN's.", "The ground state's two gaps alone don't show whether spin–orbit coupling has inverted the bands.", "With spin–orbit coupling a gap in r²SCAN+rVV10 is usually too narrow, unless the bands are inverted, so it needn't be nearer the real one than the gap without.", "r²SCAN+rVV10 can choose the wrong magnetic order, or give one to a crystal that really has none."], "caution": "Some of these results are doubtful; see the notes after them.", "structure": {"cell": {"a": 4.143, "c": 21.844}, "sites": [["K", "3a", 0, 0, 0], ["Np", "3b", 0, 0, 0.5], ["S", "6c", 0, 0, 0.2363]], "relaxed_in": "r²SCAN+rVV10", "starting_structure": "a calculated one from the Alexandria database"}, "values": {"electron_mass_mₑ": 0.44, "electron_masses_by_direction_mₑ": {"in the ab plane": 0.37, "along c": 0.72}, "electron_density_of_states_mass_mₑ": 0.81, "effective_density_of_conduction_states_at_300_K_per_cm3": 1.8e+19, "conduction_bottom_at": "zone-boundary point k = (0, 0.5, 1)", "distance_to_the_next_conduction_band_of_its_spin_eV": 0.63, "distance_to_the_conduction_bottom_of_the_other_spin_eV": 0.51, "hole_mass_mₑ": 1.0, "hole_masses_by_direction_mₑ": {"in the ab plane": 0.71, "along c": 7.6}, "hole_density_of_states_mass_mₑ": 1.8, "effective_density_of_valence_states_at_300_K_per_cm3": 6.3e+19, "valence_top_at": "Γ", "distance_to_the_next_valence_band_of_its_spin_eV": 0.16, "distance_to_the_valence_top_of_the_other_spin_eV": 2.33}, "ground_state": {"method": "r²SCAN+rVV10", "program": "dft", "energy_above_hull_meV_per_atom": 0, "magnetic_order": "ferromagnetic", "kind_of_order_is_decided_in_this_method": false}, "notes_on_the_results": {"notes": ["Spin–orbit coupling, which is left out, takes much of r²SCAN+rVV10's gap, so the real masses may be far from these, and even several times lighter.", "The gap of these bands, 0.51 eV, is well under HSE06's, 1.36, so their edges may be other states than the real ones, or have other shapes.", "The remaining notes are on the crystal's structure and ground state.", "The magnetic order is undecided, since the lowest states are too close to rank with confidence."]}, "run_times": {"this_property": ["r²SCAN+rVV10 single point with band energies, 5 runs (4 atoms, 384 k-points, spin-polarised): from 20 s (bands at 320 k-points) to 34 s (bands at 141 k-points) on 16 vCPUs, summing to 2.1 min.", "BoltzTraP2, band interpolation and Boltzmann transport (4 atoms, 3 bands, 672 irreducible k-points): 17 s on 4 vCPUs (Intel Xeon).", "Together these used 36 vCPU-minutes."]}}